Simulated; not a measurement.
{"formula": "NbMnFeSn", "space_group": "F-43m", "property": "magnetic moments under pressure", "method": {"name": "r²SCAN, from cells of slightly less and more volume with the shape and atoms relaxed, at 0 K", "program": "dft", "known_error": "In our tests of r²SCAN on three strongly magnetic metals, the net moment's fall with pressure was within 12% of the measured one in two of them, but three times too small in YFe₂, and in 29 crystals whose d ln m/d ln V was 1 or more, another meta-GGA found no magnetic order in half, and typically differed by a factor of two in the rest."}, "notes": ["The values leave out spin–orbit coupling.", "The remaining notes are on the crystal's structure and ground state.", "r²SCAN puts the magnetic metals Cr, Fe and Co too low in energy beside many of their compounds, so one that has been made can seem unstable, most of all where that element is among its competing phases.", "r²SCAN can give a metal moments that are too large, or that the real one lacks, and can choose the wrong order."], "caution": "The crystal's structure or ground state is in some doubt; see the notes after the results.", "values": {"log_moment_slope_with_log_volume": 1.31, "hydrostatic_bulk_modulus_GPa": 134}, "structure": {"cell": {"a": 6.283}, "sites": [["Nb", "4a", 0, 0, 0], ["Mn", "4c", 0.25, 0.25, 0.25], ["Fe", "4d", 0.75, 0.75, 0.75], ["Sn", "4b", 0.5, 0.5, 0.5]], "relaxed_in": "r²SCAN", "starting_structure": "a calculated one from the Alexandria database"}, "ground_state": {"method": "r²SCAN", "program": "dft", "energy_above_hull_meV_per_atom": 110, "magnetic_order": "antiferromagnetic"}, "notes_on_the_results": {"notes": ["With 2% less and more volume (steps of 0.02 in ln V), and the shape and atoms relaxed, in the same magnetic order, the pressure changes by +2.80 and −2.55 GPa, which is a bulk modulus of 134 GPa.", "The integral of the spin density's size, which is 1.53 μB per atom, changes by −2.67% when squeezed and by +2.57% when stretched, so d ln m/d ln V is 1.31.", "The remaining notes are on the crystal's structure and ground state.", "In its magnetic order, a distortion strains the crystal by up to 0.8%, which is averaged out in the structure that is given."]}, "run_times": {"this_property": ["r²SCAN relaxation in a fixed cell, 7 runs (8 atoms, 720 k-points, spin-polarised, 1 step): 14 to 22 s each on 16 vCPUs (AMD EPYC), summing to 2.0 min."]}}